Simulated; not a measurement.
{"formula": "BaMoO4", "space_group": "I4_1/a", "property": "point defect", "of": {"defect": "Y on Ba's site"}, "method": {"name": "r²SCAN supercell at one k-point, searched from several starting structures in PBEsol, relaxed in VASP, given its energies by single points in our DFT code, corrected for its size, and set against HSE06's band edges", "program": "VASP 6.6.1 for the supercells' structures, with our DFT code for their energies, our DFT code for the band edges and the permittivity, and pydefect 0.10.1 for the correction", "known_error": "Twenty donors' levels were 0.15 eV from measured ones on average, but the seven deeper than 0.1 eV were 0.4 off and the worst 1.4; formation energies were 0.5 eV off for Schottky and Frenkel pairs, nearly all in halides, and a like calculation of neutral oxygen vacancies was 0.8 eV off. All those tests but the oxygen vacancies' had VASP's energies for the supercells, and not our DFT code's. The cells weren't relaxed again in our DFT code, which would usually change the energies only slightly. A capture's relaxation and emission peak are more sensitive to that."}, "notes": ["Charges from +1 to −1 were calculated, in a supercell of 60 atoms whose images lie 10.9 Å apart. There, at one mean-value k-point, away from Γ, VASP relaxed eight defect structures with PBEsol, and then, with r²SCAN, the best at each charge that the defect held. A relaxation stops, often at its first step in the second functional, once it is predicted to gain under 4 meV more in the first or 8 meV in the second, and that gain is counted. One that runs out of steps may have up to 50 meV left. The size correction (after Kumagai and Oba) uses a static permittivity of 8.0 to 10.2 by axis.", "The remaining notes are on the crystal's structure and ground state.", "In a wide-gap oxide of Ti, V, Nb, Ta, Mo or W, the gap in r²SCAN is typically 0 to 15% below the measured edge of absorption, by our tests."], "caution": "The crystal's structure or ground state is in some doubt; see the notes after the results.", "values": {"host_band_gap_eV": 5.58, "stable_charges": [1, 0], "further_charges_may_be_stable": true, "transition_levels": [{"charges": "+1/0", "above_valence_band_eV": 4.27, "below_conduction_band_eV": 1.31, "kind": "electron localised at the defect"}], "formation_energy_with_fermi_level_at_valence_band_top_eV": {"+1": -3.24, "0": 1.03}, "formation_energy_with_fermi_level_in_mid_gap_eV": -0.45, "growth_for_these_energies": {"favours_the_defect": "most", "chemical_potentials_from_elements_at_0_K_eV": {"Y": -5.91, "Ba": -4.87}, "in_equilibrium_with": ["solid MoO₂ from the Materials Project", "solid Y₂MoO₆ from the Materials Project"]}, "unpaired_electrons": {"+1": 0, "0": 1}, "capture_of_a_carrier": {"charge_before": 0, "captures": "hole", "zero_phonon_line_eV": 4.27, "relaxation_energy_eV": 1.03, "mean_phonon_energy_meV": 78, "huang_rhys_factor": 13.2, "classical_barrier_to_nonradiative_capture_eV": 2.54, "emission_peak_if_radiative_eV": 3.24, "emission_width_at_300_K_eV": 0.7}}, "structure": {"origin_choice": 2, "cell": {"a": 5.616, "c": 12.758}, "sites": [["Ba", "4a", 0, 0.25, 0.125], ["Mo", "4b", 0, 0.25, 0.625], ["O", "16f", 0.1208, 0.0177, 0.7025]], "relaxed_in": "r²SCAN", "starting_structure": "a measured one from the Crystallography Open Database"}, "ground_state": {"method": "r²SCAN", "program": "our DFT code", "energy_above_hull_meV_per_atom": 0, "magnetic_order": "none"}, "notes_on_the_results": {"notes": ["Aligned by the mean electrostatic potential, HSE06's valence-band top lies 0.71 eV below r²SCAN's, and its conduction-band bottom 0.38 eV above r²SCAN's, whose gap is 4.49 eV with the supercell's settings. Unless it is said below, a deep level stays put while those edges move, so its depth changes by that edge's shift.", "The formation energies and levels are from single points in our DFT code with r²SCAN, at the same k-point, on the structures that VASP relaxed: the perfect cell's and the defect's at charges of +1, 0 and −1, and also as the trapped electron distorts it. The elements' energies are our DFT code's too, as the chemical potentials are. The structures, the spins, the orbitals that decide which states count and the relaxation that follows a capture are VASP's. So are r²SCAN's own gap and band edges above, and the energy by which the perfect crystal traps a carrier, which therefore compares only roughly with the energies here.", "At the level (+1/0) the electron is localised on a single Mo (one with 4 O neighbours). Its energy is taken from the orbital that it fills, in the distorted cell with that orbital empty, since r²SCAN would spread it out, and moves with the conduction-band bottom from r²SCAN to HSE06. It isn't known whether the defect can turn negative, since no starting structure put a second electron into the first one's distortion.", "At a charge of +1, it has 8 O at 2.44 to 2.46 Å, where Ba had 8 O at 2.75 to 2.79 Å. At a charge of 0 the defect has the localised electron. 68% of its orbital is on one Mo, with 22% in all on three O nearby. The Mo's 4 bonds to O, of 1.76 to 1.80 Å, lengthen by between 0.06 and 0.09 Å.", "At a charge of 0 the defect can capture a hole from the valence-band top, which frees 4.27 eV. The atoms then move, by 2.5 amu^½ Å in mass-weighted distance, and give 1.03 eV to phonons, so the emission peaks at 3.24 eV. Of that relaxation, 0.30 eV is the correction for the cell's size, mostly for the ions' polarisation beyond it. The motion and its forces are only those within the cell. By the forces that set off that motion, the phonons' mean energy is 78 meV, and so the Huang–Rhys factor is 13. That makes the band 0.67 eV wide at half its height in the cold, and 0.70 eV at 300 K. The two states' parabolas cross 2.5 eV up, which is the classical barrier to capture without light. Any error in HSE06's gap passes into these energies. Stiff modes rule the phonons' mean energy, so the Huang–Rhys factor is a lower bound. The hole is taken from its band's edge, though by this method it first traps itself in this crystal, by 0.67 eV, which would lower the zero-phonon line by as much. In our tests in GaN, this method's emission peaks were 0.15 to 0.9 eV too low.", "By this method an electron also traps itself in the perfect crystal, by 0.88 eV, so no more than the rest of its depth binds it to the defect.", "O₂ is taken as no richer than at 1000 K and 1 bar, and all else is at 0 K. With the Fermi level less than 3.24 eV above the valence-band top its energy is below zero, so it would form until it had pushed the Fermi level back.", "Places off the site weren't searched at a charge of +1, and so small an ion may lie lower at one. Only the nearest neighbours are listed, so longer bonds may be left out. Where Y has a partly filled d shell, its levels are less sure, since r²SCAN misplaces such a shell. In such a compound of Mo, HSE06's gap may be too wide as well as too narrow, and the levels' depths err with it. The edges' error also passes into the formation energies of charged states, and of those with a shallow or localised carrier.", "The remaining notes are on the crystal's structure and ground state.", "Learned potentials relaxed some other structures of this formula and put them higher, and DFT didn't calculate them, so one may still be lower."]}, "run_times": {"this_property": ["Our DFT code, r²SCAN single point, 6 runs: from 4 s (12 atoms, 4×4×4 k-mesh) to 51 s (60 atoms, 1 k-point, spin-polarised) on 4 vCPUs, summing to 3.0 min.", "Our DFT code, HSE06 single point with band energies (12 atoms, 32 k-points, bands at 1 k-point): 16 s on 16 vCPUs (AMD EPYC).", "Our DFT code, r²SCAN single point with band energies, 2 runs (12 atoms, 5×5×5 k-mesh): 7 s (bands at 4 k-points) and 16 s (bands at 15 k-points) on 4 vCPUs (Intel Xeon).", "Our DFT code, r²SCAN DFPT Γ-point phonons, permittivity and Born charges with their ground state (12 atoms, 4×4×4 k-mesh, 4×4×4 k-mesh for the density and further k-points of its own for the field's response): 12 s on 16 vCPUs (AMD EPYC).", "pydefect, finite-size charge corrections, 16 runs: 1 to 6 s each on 4 vCPUs, summing to 41 s.", "Its runs, timed or not, include those on the perfect crystal, and any on an element, but not those behind its hull of competing phases."]}}